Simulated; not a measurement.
{"formula": "LaTa3O9", "space_group": "Pnma", "property": "point defect", "of": {"defect": "W on Ta's site", "site": ["Ta", "4a", 0, 0, 0]}, "method": {"name": "DD-RSH-CAM supercell at one k-point, with the atoms held where r²SCAN left them after a search in PBEsol, and corrected for its size", "program": "VASP 6.6.1, with our DFT code for the band gap and the permittivities, and pydefect 0.10.1 for the correction", "known_error": "Seventeen donors' levels were 0.19 eV from measured ones on average, but the six deeper than 0.1 eV were 0.4 off and the worst 1.7."}, "notes": ["Charges from +1 to −3 were calculated, in a supercell of 104 atoms whose images lie 10.1 Å apart. There, at one mean-value k-point, away from Γ, VASP relaxed 22 defect structures with PBEsol, and then, with r²SCAN, the best at each charge that the defect held. A relaxation stops, often at its first step in the second functional, once it is predicted to gain under 4 meV more in the first or 8 meV in the second, and that gain is counted. One that runs out of steps may have up to 50 meV left. The size correction (after Kumagai and Oba) uses a static permittivity taken as 30 to over 200 by axis. In our DFT code's perturbation theory with r²SCAN a polar vibration is too near zero in frequency to fix the permittivity, and that vibration is taken as real and very soft. Of two sites it is on the one that is lowest at a charge of +1, by 0.00 eV in PBEsol. Its other charges were started only there, and on another site its levels may differ.", "VASP then ran DD-RSH-CAM on five of the defect's structures and on the perfect cell, with the atoms held. Those are the states that were stable in r²SCAN or might become so, with any other spin that lay lowest in PBEsol but that neither of the two could hold, and the hybrid hasn't tested any other charge. The valence-band top is the perfect cell's highest level, moved by r²SCAN's step from its k-point to the true top, and the gap of 5.3 eV is DD-RSH-CAM's by our DFT code. These values leave out spin–orbit coupling, which narrows the ground state's gap by 0.03 eV. DD-RSH-CAM's share of exact exchange falls from 100% at short range to 19% at long range, which is the inverse of the crystal's electronic permittivity, and is half way between at 0.3 Å. Where a band edge is made of d levels whose shell isn't full, DD-RSH-CAM's gap can be far too wide: by 1 to 3 eV in the monoxides from MnO to NiO (Liu et al., 2020, J. Phys.: Condens. Matter 32, 015502). In our tests it is 0.7 eV too wide in TiO₂, whose shell is empty, and in LiCoO₂, whose cobalt has no moment, it is 6.5 eV where HSE06 gives 4.2.", "Each charge's spin was chosen at a k-point that splits degenerate levels, and in PBEsol unless another came close there, so a higher one may be the true one. Only the nearest neighbours are listed, so longer bonds may be left out.", "The remaining notes are on the crystal's structure and ground state.", "In a wide-gap oxide of Ti, V, Nb, Ta, Mo or W, the gap in r²SCAN is typically 0 to 15% below the measured edge of absorption, by our tests."], "caution": "Some of these results are doubtful; see the notes after them.", "values": {"host_band_gap_eV": 5.28, "stable_charges": [1, 0, -1, -2], "further_charges_may_be_stable": true, "transition_levels": [{"charges": "+1/0", "above_valence_band_eV": 3.29, "below_conduction_band_eV": 1.99}, {"charges": "0/-1", "above_valence_band_eV": 3.89, "below_conduction_band_eV": 1.39}, {"charges": "-1/-2", "above_valence_band_eV": 4.66, "below_conduction_band_eV": 0.62}]}, "structure": {"cell": {"a": 6.589, "b": 7.685, "c": 12.528}, "sites": [["La", "4c", 0.0486, 0.25, 0.5231], ["Ta", "4a", 0, 0, 0], ["Ta", "8d", 0.2188, 0.0022, 0.2836], ["O", "4c", 0.1918, 0.25, 0.3186], ["O", "4c", 0.2938, 0.25, 0.7959], ["O", "4c", 0.4364, 0.25, 0.5204], ["O", "8d", 0.0271, 0.0327, 0.1565], ["O", "8d", 0.0899, 0.017, 0.6657], ["O", "8d", 0.2165, 0.5278, 0.4568]], "relaxed_in": "r²SCAN", "starting_structure": "a measured one from the Crystallography Open Database"}, "ground_state": {"method": "r²SCAN", "program": "our DFT code", "energy_above_hull_meV_per_atom": 0, "magnetic_order": "none"}, "notes_on_the_results": {"notes": ["As the Fermi level rises through the gap, the defect's charge goes from +1 to 0, then −1, then −2. (+1/0) lies 3.29 eV above the valence-band top and 1.99 eV below the conduction-band bottom. (0/−1) lies 3.89 eV above the valence-band top and 1.39 eV below the conduction-band bottom. (−1/−2) lies 4.66 eV above the valence-band top and 0.62 eV below the conduction-band bottom.", "Counting from the valence-band top, the study from r²SCAN's energies, in HSE06's gap of 4.3 eV, has (+1/0) at 3.15 eV; (0/−1) at 3.54 eV; (−1/−2) at 4.03 eV. That puts (+1/0) 1.14 eV, (0/−1) 0.76 eV and (−1/−2) 0.27 eV below HSE06's conduction-band bottom.", "At a charge of +1, it has 6 O at 1.89 to 1.95 Å, where Ta had 6 O at 1.96 to 1.98 Å. At a charge of 0, with one unpaired electron and 85% of the atoms' spin on one W, it has 6 O at 1.88 to 1.99 Å, where Ta had 6 O at 1.96 to 1.98 Å. At a charge of −1, with two unpaired electrons and 88% of the atoms' spin on one W, it has 6 O at 1.98 to 2.03 Å, where Ta had 6 O at 1.96 to 1.98 Å. At a charge of −2, with three unpaired electrons and 78% of the atoms' spin on one W, it has 6 O at 2.01 to 2.04 Å, where Ta had 6 O at 1.96 to 1.98 Å.", "At a charge of −2, DD-RSH-CAM leaves a force of 1.5 eV/Å, net of any in the perfect cell, on an atom, so that state might gain up to some tenths of an eV by relaxing.", "Where W has a partly filled d or f shell, its levels are less sure, since its structures and spins come from semilocal functionals, and a hybrid too can misplace such a shell. At a charge of −3 a state with four unpaired electrons lay lowest in PBEsol, but had some of its charge in a band. So the one that was kept, with no unpaired electrons, may be an excited state, and that charge more stable than it seems.", "These further numbers aren't settled. A state at a charge of −3 isn't counted, since a carrier is held only weakly or loosely, and a distortion that wasn't calculated might trap it. If it is counted, then by DD-RSH-CAM's own states, at +1, 0, −1, −2 and −3, (−2/−3) lies 0.22 eV below the conduction-band bottom. The energy of so spread an electron depends on the cell. At its one k-point, the perfect crystal's lowest empty level lies 0.18 eV above the conduction-band bottom, and the electron gains up to 0.32 eV by exchange with itself.", "Another form of this crystal is 4 meV per atom lower, so this one may be unstable to a distortion that this supercell can't hold."]}, "run_times": {"this_property": ["Our DFT code, r²SCAN DFPT permittivity and Born charges with their ground state (52 atoms, 18 k-points, further k-points of its own for the field's response): 1.9 min on 16 vCPUs (AMD EPYC).", "Our DFT code, RPA@r²SCAN dielectric matrix at one q-point with its ground state (52 atoms, 2 k-points, 2,646 empty bands, 100 eV screening cutoff): 3.9 min on 16 vCPUs (AMD EPYC).", "Our DFT code, DD-RSH-CAM single point (52 atoms, 8 k-points): 4.4 min on 16 vCPUs (AMD EPYC).", "Our DFT code, r²SCAN single point (52 atoms, 18 k-points): 13 s on 16 vCPUs (AMD EPYC).", "Our DFT code, HSE06 single point (52 atoms, 8 k-points): 3.9 min on 16 vCPUs (AMD EPYC).", "Our DFT code, r²SCAN single point with band energies (52 atoms, 32 k-points, bands at 4 k-points): 14 s on 16 vCPUs (AMD EPYC).", "Our DFT code, r²SCAN DFPT Γ-point phonons, permittivity and Born charges with their ground state (52 atoms, 18 k-points, further k-points of its own for the field's response): 5.3 min on 16 vCPUs (AMD EPYC).", "Our DFT code, r²SCAN DFPT Γ-point phonons with their ground state (52 atoms, 72 k-points): 11 min on 16 vCPUs (AMD EPYC).", "pydefect, finite-size charge corrections, 29 runs: 2 to 5 s each on 4 vCPUs (AMD EPYC), summing to 1.8 min.", "Its runs, timed or not, include those on the perfect crystal, and the semilocal search for the defect's structures."]}}